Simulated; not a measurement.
{"formula": "Cs3La2DySe6", "space_group": "C2/m", "property": "refractive index and optical absorption", "method": {"name": "r²SCAN+rVV10 by independent particles, moved to HSE06's gap, without excitons, local fields, phonons or spin–orbit coupling", "program": "our DFT code", "known_error": "We have no test with 4f electrons held in the core, and in our tests on 54 other crystals with direct gaps over 1.2 eV, it missed the refractive index measured below the gap by 3% on average."}, "notes": ["The 4f electrons of Dy are held in the core, so every transition from or to them is missing, and the real crystal can absorb light below these onsets. r²SCAN+rVV10 misplaces the f levels of La, so the transitions from or to them are unreliable.", "The onsets share the error of HSE06's gap. In our tests on six semiconductors with 4f electrons in the core, HSE06's gap was narrower than the measured one, mostly an edge of absorption, by 0.35 eV on average and by up to 0.6.", "Coordinates of k are in the reciprocal axes of the conventional cell.", "The remaining notes are on the crystal's structure and ground state.", "Dy is calculated as trivalent, with its 4f electrons held in the core, so their moment and levels are left out. Its PAW file is pslibrary's, regenerated with an added f projector that was set by agreement with VASP.", "The gap in r²SCAN+rVV10 is usually too narrow, but the 4f levels that are left out, above all Pr's and Tb's, can really lie inside a wide gap, and make the real one narrower still."], "structure": {"cell": {"a": 7.57, "b": 13.111, "c": 8.693, "beta": 106.88}, "sites": [["Cs", "2a", 0, 0, 0], ["Cs", "4g", 0, 0.3307, 0], ["La", "4h", 0, 0.1664, 0.5], ["Dy", "2d", 0, 0.5, 0.5], ["Se", "4i", 0.2432, 0, 0.6917], ["Se", "8j", 0.2239, 0.3396, 0.6904]], "relaxed_in": "r²SCAN+rVV10", "starting_structure": "a calculated one from the Alexandria database"}, "values": {"refractive_index_at_long_wavelengths": 2.25, "electronic_permittivity": 5.06, "refractive_index_at_589_nm": 2.39, "refractive_index_at_589_nm_by_polarisation": {"perpendicular to the ab plane": 2.32, "along b": 2.43, "along a": 2.43}, "birefringence_at_long_wavelengths": 0.082, "birefringence_at_589_nm": 0.113, "abbe_number": 11, "onset_of_direct_absorption_at_1_per_μm_eV": 3.21, "onset_above_band_gap_eV": 0.41, "onset_of_direct_absorption_at_10_per_μm_eV": 3.35, "direct_absorption_at_589_nm_per_μm": 0, "efficiency_of_an_ideal_solar_cell_0.5_μm_thick_by_direct_absorption_percent": 2.5}, "ground_state": {"method": "r²SCAN+rVV10", "program": "our DFT code", "energy_above_hull_meV_per_atom": 7, "magnetic_order_without_4f_moments": "none"}, "notes_on_the_results": {"notes": ["Every transition is moved up by 0.49 eV, which makes the least direct gap 3.07 eV, as in HSE06. The band gap in HSE06 is 2.80 eV, and without phonons nothing is absorbed between the two.", "The transition across r²SCAN+rVV10's least direct gap, at a point near k = (0.5, 0.34, −0.49), is forbidden or nearly so: its Kane energy 2|p|²/m is under 0.01 eV. The first transition at that point whose mean Kane energy is 1 eV or more lies 0.21 eV higher.", "The polarisations' onsets lie close together: their spread, from where one reaches 1 per μm to where all do, is 0.02 eV.", "Up to 10 eV, the mean ε₂, smoothed by 0.1 eV, has peaks of 5.5 at 4.5 eV and 8.9 at 7.1 eV.", "Sunlight (AM1.5G) offers 3.1 mA/cm² above the band gap of 2.80 eV, of which a film 500 nm thick on a mirror, with no reflection at its front, absorbs 1.1 by direct transitions. With only the radiative loss of a perfect absorber with that gap, a film's efficiency would be 2.5%."]}, "run_times": {"this_property": ["Our DFT code, HSE06 single point with band energies (12 atoms, 3×3×3 k-mesh, bands at 7 k-points): 4.0 min on 16 vCPUs (Intel Xeon).", "Our DFT code, r²SCAN+rVV10 single point with independent-particle optics (12 atoms, 45 k-points, 178 bands, k·p interpolation between the k-points): 3.9 min on 4 vCPUs (Intel Xeon).", "Our DFT code, r²SCAN+rVV10 single point with independent-particle optics (12 atoms, 45 k-points, 1 k-point for the optics, 58 empty bands): 79 s on 4 vCPUs (Intel Xeon).", "Together these used 85 vCPU-minutes."]}}